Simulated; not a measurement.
{"formula": "LiNiNpS3", "space_group": "P2_1/m", "property": "Bader charges", "method": {"name": "r²SCAN, with Bader's analysis of the density", "program": "our DFT code", "known_error": "In our tests on over 100 crystals, our DFT code's and VASP's mean charges of an element differed by 0.01 e in the median, and by about 0.3 e at most, in perchlorates, where our DFT code's match a calculation with all the electrons."}, "notes": ["Sites are numbered by element in the order of the structure's list, and are given only where an element's atoms differ by 0.05 e or more.", "A Bader charge is not an oxidation state: in a salt it's usually smaller, and in an alloy it also counts how the atoms share the space.", "Our own script averages the atoms' charges, and gives any maximum of the density on a bond between two like atoms of a non-metal or metalloid to those atoms.", "Electrons between the atoms, as in an electride, count as an atom's unless the density has a maximum there.", "The values leave out spin–orbit coupling.", "The remaining notes are on the crystal's structure and ground state.", "A partly filled 5f shell has several states in r²SCAN, and a calculation can end in one that is up to 0.1 eV per atom above the lowest, with another gap and another ranking of the magnetic orders.", "The ground state's moments on neptunium are the spins alone, without the orbital moments that spin–orbit coupling brings. The real moments on neptunium, and their order, may be quite different, or they may vanish.", "r²SCAN puts the filled 5f levels of neptunium too high and the empty ones too low, which can close a gap.", "Without a U, r²SCAN can turn an insulating sulfide or selenide with moments into a metal, as r²SCAN did GaV₄S₈ in our tests, though most such metals had no gap in HSE06 either.", "r²SCAN can give a metal moments that are too large, or that the real one lacks, and can choose the wrong order."], "caution": "The crystal's structure or ground state is in some doubt; see the notes after the results.", "values": {"mean_charges_e": {"Li": 0.91, "Ni": 0.55, "Np": 1.91, "S": -1.12}, "charges_of_unlike_sites_e": {"S1": -1.24, "S2": -1.28, "S3": -0.85}, "mean_basin_volumes_Å3": {"Li": 4.1, "Ni": 12.6, "Np": 19.8, "S": 30.2}}, "structure": {"cell": {"a": 7.531, "b": 3.851, "c": 9.026, "beta": 100.31}, "sites": [["Li", "2e", 0.1577, 0.25, 0.1347], ["Ni", "2e", 0.0798, 0.25, 0.5841], ["Np", "2e", 0.6666, 0.25, 0.1736], ["S", "2e", 0.0788, 0.25, 0.8384], ["S", "2e", 0.6024, 0.25, 0.8578], ["S", "2e", 0.7864, 0.25, 0.4705]], "relaxed_in": "r²SCAN", "starting_structure": "a calculated one from the Alexandria database"}, "ground_state": {"method": "r²SCAN", "program": "our DFT code", "energy_above_hull_meV_per_atom": 68, "magnetic_order": "antiferromagnetic", "kind_of_order_is_decided_in_this_method": false}, "notes_on_the_results": {"notes": ["The remaining notes are on the crystal's structure and ground state.", "The magnetic order is undecided, since the lowest states are too close to rank with confidence."]}, "run_times": {"this_property": ["Our DFT code, r²SCAN single point with Bader charges (24 atoms, 180 k-points, spin-polarised): 16 min on 16 vCPUs (Intel Xeon)."]}}